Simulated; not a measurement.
{"molecule": "TiOI", "what": "How iodooxotitanium ionises, takes up an electron and breaks into ions, in the gas", "formula": "IOTi", "about": "Each species is calculated as one molecule in vacuum, in its lowest form found. Molecules are chosen to fill series, and some have never been made.", "series": ["The ions of MOI, in the gas", "The ions of Ti(O)X, in the gas", "The ions of TiOIₙ, in the gas", "Ions by the loss of O from MOI, in the gas", "Ions by the loss of O from Ti(O)X, in the gas", "Ions by the loss of O from TiOIₙ, in the gas", "Ions by the loss of I from MOI, in the gas", "Ions by the loss of X from Ti(O)X, in the gas"], "method": {"program": "PySCF 2.15.1, with density fitting. Our own code converges most of its orbitals, by direct minimisation, moves the atoms, and does some of its sums in a faster order.", "structures": "Relaxed in ωB97X-D3(BJ) and def2-TZVP (def2-SVP on C and H past 12 atoms), with core potentials beyond Kr, and with diffuse s and p functions for an anion. Differences of its forces gave the harmonic vibrations. Hirshfeld's charges and spins rest on spherical, spin-restricted Hartree–Fock atoms in their ground configurations, with fractional fillings.", "search": "A neutral's shapes, conformers and spins were searched with the learned potential OrbMol-v2, and then with DFT. Each ion was relaxed in its likely spins, first in def2-SVP, from the neutral's structure, from forms that the potential proposed and, with up to 8 atoms, from stretched and bent ones. It's the lowest form that any start reached, even if its bonds changed. Other isomers weren't searched for, and may lie lower.", "energies": "Differences of single points on those structures, with all electrons and scalar relativity (X2C), in x2c-TZVPPall with diffuse s, p and d functions (on H, x2c-TZVPall with a diffuse s). Each electronic state is the lowest found in ωB97X-D3(BJ), and the other methods start from it. Open shells are unrestricted, and so is a singlet where that was found to lower it. The main method is ωB97M-V, whose VV10 term is added after convergence, and B2GP-PLYP is a double hybrid. Each species has the spin that is lowest in ωB97M-V, unless all three other functionals put another lower. PBE0, and r²SCAN more so, tend to spread a hole or an extra electron too widely, which makes such ions too stable. An anion counts only if it holds its electron, in ωB97M-V and at its own structure, since the energy of one that doesn't depends on the basis.", "CCSD(T)": "On BHandHLYP's determinant of the same state, in x2c-QZVPPall with diffuse s to f functions (on H, x2c-TZVPPall with diffuse s and p). The empty orbitals are cut to the natural ones with fillings over about 10⁻⁴, and MP2 adds the rest. The valence is correlated, with the outer core of groups 1 to 12 and the filled d shell of groups 13 and 14. It isn't extrapolated to a complete basis.", "shared_terms": "Every method's value includes the same spin–orbit shift, from two-component X2C with Boettger's screening, in a split-valence basis, with 30% exact and 70% non-collinear Slater exchange, whose spin part is scaled where a transition metal's spin would otherwise change. In tests that scaling itself lowered a state by up to 0.14 eV (2% of an ionisation energy), and which states had it isn't recorded. The shift can also miss much of a degenerate level's lowering, which matters most in small radicals of heavy metals. Adiabatic values and thresholds are for 0 K, with the same unscaled zero-point energies. Vertical ones have none. An affinity is positive where the anion lies below the neutral.", "neutrals_whose_search_was_refined_in_PBE0-D3(BJ)_in_dft": ["TiI"]}, "checks_against_measurements": ["On 24 measured vertical ionisation energies of transition metals' compounds (d⁰ and d¹⁰ halides and oxides, metallocenes and two carbonyls), ωB97M-V is off by a mean of 0.22 eV (2.3%), which passes the limit of 5% that was set beforehand, as do its trends. It had no case like this one, so this counts as unchecked.", "On 23 measured adiabatic ionisation energies of transition metals' compounds (small oxides, carbonyls, Cp compounds and three monofluorides), ωB97M-V is off by a mean of 0.22 eV (2.9%), which passes the limit of 5% that was set beforehand, as do its trends. It had no case like this one, so this counts as unchecked.", "On 36 measured adiabatic electron affinities of transition metals' compounds (mostly oxides and carbonyls, with only two halides), ωB97M-V is off by a mean of 0.20 eV (9.8%), which passes the limit of 12% that was set beforehand, as do its trends. It had no case like this one, so this counts as unchecked.", "On 14 measured vertical detachment energies (two thirds of them of metal halides' closed-shell anions), ωB97M-V is off by a mean of 0.13 eV (2.7%), but that is too few to judge. It gave no value for 1 more. Its mean signed error is -2.0%, and its largest is 0.22 eV. Its differences between related molecules are 17% off, and 5 of the 5 that are clearly not zero have the right sign. The other methods' mean errors are PBE0-D3(BJ) 11.1% on 14, r²SCAN-D4 15.0% on 14, B2GP-PLYP-D3(BJ) 5.4% on 14, CCSD(T) 1.2% on 14.", "On 16 measured thresholds of dissociative ionisation (of halomethanes, three hydrides and three carbonyls), ωB97M-V is off by a mean of 0.25 eV (2.1%), which passes the limit of 3% that was set beforehand, as do its trends. It had no case like this one, so this counts as unchecked.", "Vertical affinities and the other thresholds have no check of their own."], "check_of_the_search": "120 of these molecules, of up to 25 atoms, were drawn at random and calculated again from other starts, with twice the search. Of 63 main-group ones, 59 kept their ionisation energies and adiabatic affinity within 0.05 eV (about 0.5% of an ionisation energy), and in 1 a value changed by over 0.2 eV or only one search found the ion. Of 57 with a transition metal, 54 kept their ionisation energies and adiabatic affinity within 0.05 eV (about 0.5% of an ionisation energy), and in none a value changed by over 0.2 eV or only one search found the ion.", "check_in_a_second_code": "Psi4 1.11 repeated ωB97M-V's single points for 56 small molecules drawn at random, from its own first guess and with no search for the electronic state. Of 99 adiabatic ionisation energies and affinities, 88 agree within 0.02 eV (about 0.2% of an ionisation energy, or 1% of an affinity), and 9 differ by over 0.1 eV. In 8 of those Psi4's total energies are the higher, as they would be if it stopped in a higher state. The median difference is 0.3 meV. ", "doubts": ["ωB97X-D3(BJ)'s bonds from iodine to heavy atoms are often 1 to 2% shorter than PBE0-D3(BJ)'s, and probably too short and stiff. We estimate that this lowers every method's vertical affinity and detachment energy by about 0.05 eV for each iodine, and by up to 0.3 eV (10 to 17%) in SnI4.", "Some of these results are doubtful; see the notes after them."], "ionisation": {"vertical_ionisation_energy": {"eV": {"ωB97M-V": 8.65, "PBE0-D3(BJ)": 8.46, "r²SCAN-D4": 8.14, "B2GP-PLYP-D3(BJ)": 8.01, "CCSD(T)": 8.12}, "agreement": "They agree on its sign, and span 0.64 eV (7% of ωB97M-V's).", "of_which_eV": {"spin–orbit": -0.04}}, "adiabatic_ionisation_energy": {"eV": {"ωB97M-V": 8.13, "PBE0-D3(BJ)": 7.95, "r²SCAN-D4": 7.69, "B2GP-PLYP-D3(BJ)": 7.62, "CCSD(T)": 7.73}, "agreement": "They agree on its sign, and span 0.51 eV (6% of ωB97M-V's).", "of_which_eV": {"zero-point": 0.02, "spin–orbit": -0.02}}, "the_ion's_relaxation_from_the_neutral's_structure_in_ωB97M-V_eV": -0.55, "the_orbital_that_is_emptied_in_ωB97M-V": {"percent_on": {"Ti 3d": 88, "I 5p": 5, "beyond the free atoms' filled and partly filled shells": 6}, "rms_radius_Å": 1.1, "without_that_electron_it_is_a": "singlet"}}, "attachment": {"vertical_electron_affinity": {"eV": {"ωB97M-V": 1.38, "PBE0-D3(BJ)": 1.51, "r²SCAN-D4": 1.56, "B2GP-PLYP-D3(BJ)": 1.36, "CCSD(T)": 1.45}, "agreement": "They agree on its sign, and span 0.20 eV (14% of ωB97M-V's).", "of_which_eV": {"spin–orbit": -0.01}}, "adiabatic_electron_affinity": {"eV": {"ωB97M-V": 1.53, "PBE0-D3(BJ)": 1.64, "r²SCAN-D4": 1.72, "B2GP-PLYP-D3(BJ)": 1.53, "CCSD(T)": 1.63}, "agreement": "They agree on its sign, and span 0.19 eV (12% of ωB97M-V's).", "of_which_eV": {"zero-point": 0.01, "spin–orbit": -0.01}}, "anion's_vertical_detachment_energy": {"eV": {"ωB97M-V": 1.6, "PBE0-D3(BJ)": 1.72, "r²SCAN-D4": 1.73, "B2GP-PLYP-D3(BJ)": 1.56, "CCSD(T)": 1.63}, "agreement": "They agree on its sign, and span 0.17 eV (11% of ωB97M-V's).", "of_which_eV": {"spin–orbit": -0.01}}, "the_ion's_relaxation_from_the_neutral's_structure_in_ωB97M-V_eV": -0.14, "the_extra_electron's_orbital_in_the_relaxed_anion_in_ωB97M-V": {"percent_on": {"Ti 4s": 58, "Ti 3d": 19, "beyond the free atoms' filled and partly filled shells": 16}, "rms_radius_Å": 2.1, "without_that_electron_it_is_a": "doublet"}}, "breaking": {"a_threshold_is": "The least energy that an electron has to bring, for two parts at rest in their lowest forms. An ion can appear later than that, since no barrier or rate of breaking is calculated, and attachment happens only at the molecule's resonances, which aren't calculated either. A negative threshold means that the step gives out energy. To break a bond into neutrals or an ion pair, an electron usually has to excite the molecule first, which can take several eV more than the energy given. Only the breaks that are listed were calculated, and another, such as one within a ligand or the loss of H2 or HX, may need less.", "breaks": [{"parts": [{"species": "TiI", "name": "titanium monoiodide", "spins": {"TiI": "quartet", "TiI⁺": "triplet", "TiI⁻": "triplet"}, "in_ωB97M-V_eV": {"adiabatic ionisation energy": 6.82, "adiabatic electron affinity": 1.31}}, {"species": "O", "name": "oxygen atom", "spins": {"O": "triplet", "O⁺": "quartet", "O⁻": "doublet"}, "in_ωB97M-V_eV": {"adiabatic ionisation energy": 13.79, "adiabatic electron affinity": 1.47}}], "thresholds": [{"bond dissociation energy at 0 K": "TiOI → TiI + O", "eV": {"ωB97M-V": 6.95, "PBE0-D3(BJ)": 6.82, "r²SCAN-D4": 7.12, "B2GP-PLYP-D3(BJ)": 7.26, "CCSD(T)": 7.33}, "agreement": "They agree on its sign, and span 0.51 eV (7% of ωB97M-V's).", "of_which_eV": {"zero-point": -0.07, "spin–orbit": 0.0}}, {"dissociative ionisation": "e⁻ + TiOI → TiI⁺ + O + 2 e⁻", "eV": {"ωB97M-V": 13.78, "PBE0-D3(BJ)": 13.68, "r²SCAN-D4": 14.02, "B2GP-PLYP-D3(BJ)": 14.01, "CCSD(T)": 14.09}, "agreement": "They agree on its sign, and span 0.41 eV (3% of ωB97M-V's).", "of_which_eV": {"zero-point": -0.07, "spin–orbit": -0.02}, "dissociation_energy_of_TiOI⁺_into_these_in_ωB97M-V_eV": 5.64}, {"dissociative ionisation": "e⁻ + TiOI → TiI + O⁺ + 2 e⁻", "eV": {"ωB97M-V": 20.74, "PBE0-D3(BJ)": 20.65, "r²SCAN-D4": 20.81, "B2GP-PLYP-D3(BJ)": 20.91, "CCSD(T)": 20.83}, "agreement": "They agree on its sign, and span 0.26 eV (1% of ωB97M-V's).", "of_which_eV": {"zero-point": -0.07, "spin–orbit": 0.0}, "dissociation_energy_of_TiOI⁺_into_these_in_ωB97M-V_eV": 12.61}, {"dissociative attachment": "e⁻ + TiOI → TiI⁻ + O", "eV": {"ωB97M-V": 5.64, "PBE0-D3(BJ)": 5.71, "r²SCAN-D4": 6.11, "B2GP-PLYP-D3(BJ)": 5.98, "CCSD(T)": 5.88}, "agreement": "They agree on its sign, and span 0.47 eV (8% of ωB97M-V's).", "of_which_eV": {"zero-point": -0.08, "spin–orbit": 0.0}, "dissociation_energy_of_TiOI⁻_into_these_in_ωB97M-V_eV": 7.17}, {"dissociative attachment": "e⁻ + TiOI → TiI + O⁻", "eV": {"ωB97M-V": 5.48, "PBE0-D3(BJ)": 5.45, "r²SCAN-D4": 5.63, "B2GP-PLYP-D3(BJ)": 5.89, "CCSD(T)": 5.94}, "agreement": "They agree on its sign, and span 0.49 eV (9% of ωB97M-V's).", "of_which_eV": {"zero-point": -0.07, "spin–orbit": 0.0}, "dissociation_energy_of_TiOI⁻_into_these_in_ωB97M-V_eV": 7.01}, {"ion pair": "e⁻ + TiOI → TiI⁺ + O⁻ + e⁻", "eV": {"ωB97M-V": 12.31, "PBE0-D3(BJ)": 12.31, "r²SCAN-D4": 12.53, "B2GP-PLYP-D3(BJ)": 12.64, "CCSD(T)": 12.69}, "agreement": "They agree on its sign, and span 0.38 eV (3% of ωB97M-V's).", "of_which_eV": {"zero-point": -0.07, "spin–orbit": -0.02}}]}, {"parts": [{"species": "TiO", "name": "titanium monoxide", "spins": {"TiO": "triplet", "TiO⁺": "doublet", "TiO⁻": "doublet"}, "in_ωB97M-V_eV": {"adiabatic ionisation energy": 6.77, "adiabatic electron affinity": 1.22}}, {"species": "I", "name": "iodine atom", "spins": {"I": "doublet", "I⁺": "triplet", "I⁻": "singlet"}, "in_ωB97M-V_eV": {"adiabatic ionisation energy": 10.32, "adiabatic electron affinity": 2.92}}], "thresholds": [{"bond dissociation energy at 0 K": "TiOI → TiO + I", "eV": {"ωB97M-V": 3.29, "PBE0-D3(BJ)": 3.24, "r²SCAN-D4": 3.21, "B2GP-PLYP-D3(BJ)": 3.33, "CCSD(T)": 3.27}, "agreement": "They agree on its sign, and span 0.12 eV (4% of ωB97M-V's).", "of_which_eV": {"zero-point": -0.02, "spin–orbit": -0.29}}, {"dissociative ionisation": "e⁻ + TiOI → TiO⁺ + I + 2 e⁻", "eV": {"ωB97M-V": 10.06, "PBE0-D3(BJ)": 10.2, "r²SCAN-D4": 10.24, "B2GP-PLYP-D3(BJ)": 10.14, "CCSD(T)": 10.12}, "agreement": "They agree on its sign, and span 0.18 eV (2% of ωB97M-V's).", "of_which_eV": {"zero-point": -0.02, "spin–orbit": -0.29}, "dissociation_energy_of_TiOI⁺_into_these_in_ωB97M-V_eV": 1.93}, {"dissociative ionisation": "e⁻ + TiOI → TiO + I⁺ + 2 e⁻", "eV": {"ωB97M-V": 13.62, "PBE0-D3(BJ)": 13.6, "r²SCAN-D4": 13.6, "B2GP-PLYP-D3(BJ)": 13.6, "CCSD(T)": 13.53}, "agreement": "They agree on its sign, and span 0.09 eV (1% of ωB97M-V's).", "of_which_eV": {"zero-point": -0.02, "spin–orbit": -0.5}, "dissociation_energy_of_TiOI⁺_into_these_in_ωB97M-V_eV": 5.48}, {"dissociative attachment": "e⁻ + TiOI → TiO⁻ + I", "eV": {"ωB97M-V": 2.07, "PBE0-D3(BJ)": 2.2, "r²SCAN-D4": 2.28, "B2GP-PLYP-D3(BJ)": 2.23, "CCSD(T)": 1.95}, "agreement": "They agree on its sign, and span 0.33 eV (16% of ωB97M-V's).", "of_which_eV": {"zero-point": -0.03, "spin–orbit": -0.29}, "dissociation_energy_of_TiOI⁻_into_these_in_ωB97M-V_eV": 3.6}, {"dissociative attachment": "e⁻ + TiOI → TiO + I⁻", "eV": {"ωB97M-V": 0.37, "PBE0-D3(BJ)": 0.27, "r²SCAN-D4": 0.21, "B2GP-PLYP-D3(BJ)": 0.42, "CCSD(T)": 0.33}, "agreement": "They agree on its sign, and span 0.21 eV (57% of ωB97M-V's).", "of_which_eV": {"zero-point": -0.02, "spin–orbit": 0.02}, "dissociation_energy_of_TiOI⁻_into_these_in_ωB97M-V_eV": 1.89}, {"ion pair": "e⁻ + TiOI → TiO⁺ + I⁻ + e⁻", "eV": {"ωB97M-V": 7.14, "PBE0-D3(BJ)": 7.23, "r²SCAN-D4": 7.23, "B2GP-PLYP-D3(BJ)": 7.22, "CCSD(T)": 7.18}, "agreement": "They agree on its sign, and span 0.09 eV (1% of ωB97M-V's).", "of_which_eV": {"zero-point": -0.02, "spin–orbit": 0.02}}]}], "notes": ["In ωB97M-V the lowest dissociative ionisation here is e⁻ + TiOI → TiO⁺ + I + 2 e⁻, at 10.06 eV. It's the lowest in the other methods too.", "In ωB97M-V the lowest dissociative attachment here is e⁻ + TiOI → TiO + I⁻, at 0.37 eV. It's the lowest in the other methods too."]}, "structures": [{"species": "TiOI", "spin": "doublet", "⟨S²⟩_in_ωB97M-V": 0.76, "starts_relaxed": {"by the learned potential": 8, "by DFT": 5}, "in_ωB97X-D3(BJ)": {"parts": [{"part": "Ti", "count": 1, "Hirshfeld_charge_e": 0.69, "Hirshfeld_spin": 1.04}, {"part": "O", "count": 1, "distances_Å": {"Ti–O": 1.603}, "Hirshfeld_charge_e": -0.44, "Hirshfeld_spin": -0.06}, {"part": "I", "count": 1, "distances_Å": {"Ti–I": 2.642}, "Hirshfeld_charge_e": -0.25, "Hirshfeld_spin": 0.01}], "angles_degrees": {"I–Ti–O": [139]}, "zero_point_energy_eV": 0.089, "harmonic_wavenumbers_cm⁻¹": "83 268 1082", "atoms_Å": "Ti 0.000 0.000 0.000; O -0.303 0.587 1.461; I 1.632 -1.717 -1.170"}}, {"species": "TiOI⁺", "spin": "singlet", "spins_relaxed": ["singlet", "triplet"], "starts_relaxed": {"by the learned potential": 24, "by DFT": 9}, "in_ωB97X-D3(BJ)": {"parts": [{"part": "Ti", "count": 1, "Hirshfeld_charge_e": 1.08}, {"part": "O", "count": 1, "distances_Å": {"Ti–O": 1.546}, "Hirshfeld_charge_e": -0.23}, {"part": "I", "count": 1, "distances_Å": {"Ti–I": 2.46}, "Hirshfeld_charge_e": 0.15}], "angles_degrees": {"I–Ti–O": [110]}, "zero_point_energy_eV": 0.109, "harmonic_wavenumbers_cm⁻¹": "191 369 1190", "atoms_Å": "Ti 0.000 0.000 0.000; O -0.090 0.378 1.496; I 1.747 -1.699 -0.333"}}, {"species": "TiOI⁻", "spin": "triplet", "⟨S²⟩_in_ωB97M-V": 2.01, "spins_relaxed": ["singlet", "triplet"], "electronic_energies_of_other_low_spins_over_this_one_eV": {"singlet": {"ωB97M-V": 0.14, "PBE0-D3(BJ)": 0.22, "r²SCAN-D4": 0.25, "B2GP-PLYP-D3(BJ)": 0.18, "note": "This is a mixture of spins (⟨S²⟩ is 0.94 in ωB97M-V), so the pure singlet's gap may differ much. It's probably about twice as large."}}, "starts_relaxed": {"by the learned potential": 40, "by DFT": 16}, "in_ωB97X-D3(BJ)": {"parts": [{"part": "Ti", "count": 1, "Hirshfeld_charge_e": -0.03, "Hirshfeld_spin": 1.98}, {"part": "O", "count": 1, "distances_Å": {"Ti–O": 1.64}, "Hirshfeld_charge_e": -0.54, "Hirshfeld_spin": -0.04}, {"part": "I", "count": 1, "distances_Å": {"Ti–I": 2.742}, "Hirshfeld_charge_e": -0.43, "Hirshfeld_spin": 0.06}], "angles_degrees": {"I–Ti–O": [127]}, "zero_point_energy_eV": 0.082, "harmonic_wavenumbers_cm⁻¹": "112 221 983", "atoms_Å": "Ti 0.000 0.000 0.000; O -0.157 0.291 1.606; I 1.619 -1.866 -1.189"}}], "notes_on_the_results": {"doubts": ["ωB97M-V is 0.53 eV from CCSD(T) for the vertical ionisation energy (and over 0.35 eV for the adiabatic ionisation energy and 3 thresholds), so the main value is unsure.", "CCSD(T) is unsure, since its triples move it by 0.87 eV for e⁻ + TiOI → TiI + O⁺ + 2 e⁻ (and over 0.6 eV for the vertical ionisation energy and 4 more thresholds).", "The spin–orbit shift, which is only rough for a transition metal's ions, is 0.50 eV for e⁻ + TiOI → TiO + I⁺ + 2 e⁻.", "The lowest state of TiOI⁻ at the neutral's structure differs from the neutral's by more than one electron's orbital, so a spectrum's first strong band may be another's.", "In r²SCAN-D4, TiOI at the anion's structure slid away from the electronic state that it started in."]}, "run_times": ["search over shapes, conformers and spins, with the learned potential OrbMol-v2, 2 runs (2 to 3 atoms): 10 to 13 s each on 4 vCPUs (AMD EPYC, Intel Xeon).", "ωB97X-D3(BJ) relaxations of a neutral species, with its vibrations, and its single points in four functionals and with spin–orbit coupling, and its ions at that structure, its Hartree–Fock orbitals and its dipole in small fields, in PySCF, 5 runs (1 to 3 atoms): 36 to 692 s each on 4 vCPUs (AMD EPYC).", "CCSD(T) in a quadruple-zeta basis, in PySCF, 3 runs (3 atoms): 40 to 381 s each on 8 vCPUs (AMD EPYC, Intel Xeon).", "search over the ions' shapes, conformers and spins, with the learned potential OrbMol-v2 (3 atoms): 18 s on 4 vCPUs (AMD EPYC).", "ωB97X-D3(BJ) relaxations of a cation, with its vibrations, and its single points in four functionals and with spin–orbit coupling, in PySCF, 5 runs (1 to 3 atoms): 7 to 324 s each on 4 vCPUs (AMD EPYC).", "ωB97X-D3(BJ) relaxations of an anion, with its vibrations, and its single points in four functionals and with spin–orbit coupling, in PySCF, 5 runs (1 to 3 atoms): 10 to 698 s each on 4 vCPUs (AMD EPYC).", "CCSD(T) in a quadruple-zeta basis, in PySCF, 12 runs (1 to 2 atoms): 5 to 254 s each on 4 vCPUs (AMD EPYC)."]}